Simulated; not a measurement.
{"formula": "Be2GeSiN4", "space_group": "I-4", "property": "surface energy and band edges", "of": {"face": "(0 0 1)", "terminations": ["half a plane of BeGe, with 2 N at 1.07 Å beneath it as cut", "half a plane of BeGe, with 2 N at 1.07 Å beneath it as cut"]}, "method": {"name": "r²SCAN on a slab", "program": "dft"}, "notes": ["The cut leaves half of one plane on each side, and a face that ends in a whole plane can have very different values.", "The cut breaks 11.8 Be–N (1.76 Å) and 11.8 Ge–N (1.85 Å) bonds per nm², for the two new faces together.", "The slab's two sides end in the same planes, but their atoms may lie differently, so its energy and stress are their means, and any pair of numbers has one for each.", "The slab is bare and stoichiometric. A learned potential (PET-OMat) chose its cut.", "The remaining notes are on the crystal's structure and ground state.", "The gap in r²SCAN is typically 20 to 30% too narrow, by our tests."], "caution": "Some of these results are doubtful; see the notes after them.", "values": {"mean_surface_energy_J_per_m2": null, "ionisation_energy_eV": null, "electron_affinity_eV": null}, "structure": {"cell": {"a": 4.115, "c": 8.267}, "sites": [["Be", "2a", 0, 0, 0], ["Be", "2c", 0, 0.5, 0.25], ["Ge", "2b", 0, 0, 0.5], ["Si", "2d", 0, 0.5, 0.75], ["N", "8g", 0.2377, 0.2441, 0.8704]], "relaxed_in": "r²SCAN", "starting_structure": "a calculated one from the Open Quantum Materials Database", "slab": {"atoms": 80, "thickness_A": 20.7, "surface_cell": {"a": 5.82, "b": 5.82, "gamma": 90.0}}}, "ground_state": {"method": "r²SCAN", "program": "dft", "energy_above_hull_meV_per_atom": 7, "magnetic_order": "none"}, "notes_on_the_results": {"notes": ["As cut, the slab has an electric field inside, from a polar cut or from charge that passes between its sides, and it wasn't relaxed. Another termination of this face needn't have one. Such a field tilts a slab's levels, and makes its energy depend on its thickness. So its figures are unreliable, and none is given as a value."], "on_the_method": {"known_error": "None applies, since it gives no value."}}, "run_times": {"this_property": ["The learned potential PET-OMat, first guess at the structure, which DFT may not use (8 atoms): 9 s on 4 vCPUs (Intel Xeon).", "The learned potential PET-OMat, screening and relaxations of candidate slabs, 5 runs (at most 128 atoms): from 48 s (1 face) to 8.4 min (14 faces) on 16 vCPUs, summing to 13 min.", "r²SCAN single point, 25 runs: from 14 s (40 atoms, 25 k-points, cell with vacuum) to 8.0 min (128 atoms, 64 k-points, cell with vacuum) on 16 vCPUs, summing to 34 min.", "r²SCAN single point, 11 runs: from 6 s (8 atoms, 144 k-points) to 40 s (64 atoms, 10 k-points, cell with vacuum) on 4 vCPUs, summing to 3.1 min.", "r²SCAN relaxation in a fixed cell (32 atoms, 16 k-points, cell with vacuum, 5 steps): 4 s on one H100 GPU.", "r²SCAN relaxation in a fixed cell, 3 runs (cell with vacuum, 5 steps): from 19 s (64 atoms, 8 k-points) to 53 s (96 atoms, 8 k-points) on 16 vCPUs (AMD EPYC), summing to 99 s.", "r²SCAN single point with band energies, 2 runs (cell with vacuum): 42 s (48 atoms, 16 k-points, bands at 38 k-points) and 97 s (96 atoms, 10 k-points, bands at 26 k-points) on 16 vCPUs (AMD EPYC).", "r²SCAN single point with band energies, 2 runs (8 atoms, bands at 1 k-point): 6 s (75 k-points) and 7 s (5×5×5 k-mesh) on 4 vCPUs (AMD EPYC).", "HSE06 single point with band energies (8 atoms, 75 k-points, bands at 1 k-point): 5 s on 16 vCPUs (AMD EPYC).", "HSE06 single point, 2 runs (cell with vacuum): 1.8 min (32 atoms, 9 k-points) and 10 min (64 atoms, 6 k-points) on 16 vCPUs (AMD EPYC).", "Together these used 17 vCPU-hours and 4 s of an H100.", "These runs were for 8 cuts of its faces together."]}}